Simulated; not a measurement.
{"formula": "Y3Pt2Al3", "space_group": "Pnma", "property": "orbital make-up of the electronic states", "method": {"name": "r²SCAN, with Löwdin's projections of the states", "program": "our DFT code", "known_error": "In our tests on 61 crystals, our DFT code and VASP agreed within 0.05 eV on a centre and 1 point on a share nine times in ten, but another choice of orbitals often changes a share by 10 to 60% of itself, and typically moves a centre by 0.1 eV, or by 0.3 for an early metal's d and 0.7 for a metal's p."}, "notes": ["Our DFT code projects the states on free atoms' orbitals, made orthogonal by Löwdin's method, and our own script averages over energy, so counts and shares are approximate.", "A shell's centre is the mean energy of the middle 80% of its filled states, over all its element's atoms, and its marks are the means around their 10% and 90% points. Its count includes its share of the bonds, so a formally empty shell has one too.", "Energies are from the Fermi level, and states are counted down to −12 eV, or −17 for Y 4d and Al 3p. A shell may have gaps between its marks, so its centre is a mean and needn't be a level. Weight in a distant band can pull a mark far out, and the centre too.", "Densities of states are of both spins, and are converged to about 5%, except beside narrow peaks and in dips. Those at the Fermi level are averaged over about 0.1 eV, so beside a steep edge they take in its tail.", "The rest of the states lies in shells that aren't named, such as most elements' outer s, or in no orbital, as between the atoms. Most metals' empty p shells aren't projected on, so their neighbours' counts and shares take in part of that weight.", "The d shell of Y is wide enough to take in part of the neighbours' states, so its weight in the filled states and at the Fermi level can be too high.", "These states are calculated without spin–orbit coupling, which would split Pt 5d."], "values": {"filled_shells": {"Y 4d": {"electrons_per_atom": 2.0, "centre_eV": -2.09, "lower_mark_eV": -5.5, "upper_mark_eV": -0.2}, "Pt 5d": {"electrons_per_atom": 9.0, "centre_eV": -3.89, "lower_mark_eV": -5.0, "upper_mark_eV": -2.5}, "Al 3p": {"electrons_per_atom": 2.3, "centre_eV": -2.48, "lower_mark_eV": -5.7, "upper_mark_eV": -0.3}}, "states_at_the_fermi_level_per_eV_per_atom": 0.74, "mean_states_per_eV_per_atom_in_ranges_from_the_fermi_level": {"−1.5 to 0 eV": 0.62, "−0.3 to 0 eV": 0.81, "0 to 0.3 eV": 0.69, "0 to 1.5 eV": 0.61}, "shares_at_the_fermi_level_percent": {"Y 4d": 49, "Al 3p": 33, "Pt 5d": 7, "the rest": 11}, "states_at_the_fermi_level_per_eV_per_atom_of_its_element": {"Y 4d": 0.97, "Pt 5d": 0.21, "Al 3p": 0.65}}, "structure": {"cell": {"a": 8.066, "b": 14.903, "c": 5.669}, "sites": [["Y", "4c", 0.1836, 0.25, 0.1295], ["Y", "8d", 0.0399, 0.1106, 0.6171], ["Pt", "8d", 0.1025, 0.6058, 0.8742], ["Al", "4c", 0.3371, 0.25, 0.6147], ["Al", "8d", 0.1813, 0.0352, 0.1135]], "relaxed_in": "r²SCAN", "starting_structure": "a calculated one from the Alexandria database"}, "ground_state": {"method": "r²SCAN", "program": "our DFT code", "energy_above_hull_meV_per_atom": 59, "magnetic_order": "none"}, "notes_on_the_results": {"notes": ["Within 1.5 eV of the Fermi level the density of states, per eV and atom and averaged over about 0.1 eV, is highest (0.87) at −0.10 eV. It stays above half of that from −1.03 to +1.38 eV. Within 1.5 eV of the Fermi level it is lowest (0.37) at the upper end of that range."]}, "run_times": {"this_property": ["Our DFT code, r²SCAN single point with density of states (32 atoms, 90 k-points, 480-point k-mesh for the density of states): 2.8 min on 16 vCPUs (Intel Xeon)."]}}